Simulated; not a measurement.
{"formula": "LiSnAsF6", "space_group": "P3", "property": "refractive index and optical absorption", "method": {"name": "r²SCAN+rVV10 by independent particles, moved to HSE06's gap, without excitons, local fields, phonons or spin–orbit coupling", "program": "dft", "known_error": "In our tests on 54 crystals with direct gaps over 1.2 eV, it missed the refractive index measured below the gap by 3% on average, while Abbe numbers were about a quarter too high, and absorption near the edge was often only half the measured."}, "notes": ["Local fields would lower the index and the absorption most for light polarised perpendicular to its layers. In our tests on four layered semiconductors, that index less the one within the layers was 0.2 to 0.6 too high, so a large birefringence may be half the real one, and a small one many times too small or of the wrong sign.", "The onsets rest on HSE06's gap, which is too narrow in such halides, and leave out excitons, which lower a real edge and so take back part of that error. In our tests on five, that gap lay from 1.5 eV under the measured edge of absorption to 0.3 above it.", "Coordinates of k are in the reciprocal axes of the conventional cell.", "The remaining notes are on the crystal's structure and ground state.", "The gap of a halide in r²SCAN+rVV10 is typically 25 to 35% too narrow, by our tests."], "structure": {"cell": {"a": 5.619, "c": 4.859}, "sites": [["Li", "1a", 0, 0, 0], ["Sn", "1b", "1/3", "2/3", 0.4229], ["As", "1c", "2/3", "1/3", 0.9331], ["F", "3d", 0.0968, 0.7514, 0.1548], ["F", "3d", 0.3716, 0.1482, 0.7232]], "relaxed_in": "r²SCAN+rVV10", "starting_structure": "a calculated one from the Alexandria database"}, "values": {"refractive_index_at_long_wavelengths": 1.63, "electronic_permittivity": 2.66, "refractive_index_at_589_nm": 1.66, "refractive_index_at_589_nm_by_polarisation": {"across c": 1.68, "along c": 1.61}, "birefringence_at_long_wavelengths": 0.062, "birefringence_at_589_nm": 0.071, "abbe_number": 34, "onset_of_direct_absorption_at_1_per_μm_eV": 5.35, "onset_above_band_gap_eV": 0.16, "onset_of_direct_absorption_at_10_per_μm_eV": 5.51, "direct_absorption_at_589_nm_per_μm": 0, "efficiency_of_an_ideal_solar_cell_0.5_μm_thick_by_direct_absorption_percent": 0.0}, "ground_state": {"method": "r²SCAN+rVV10", "program": "dft", "energy_above_hull_meV_per_atom": 106, "magnetic_order": "none"}, "notes_on_the_results": {"notes": ["Every transition is moved up by 0.84 eV, which makes the least direct gap 5.35 eV, as in HSE06. The band gap in HSE06 is 5.19 eV, and without phonons nothing is absorbed between the two.", "The transition across r²SCAN+rVV10's least direct gap, at a point near k = (0.33, 0.33, 0.01), is weak: its Kane energy 2|p|²/m is 0.91 eV, as a mean over polarisations (1.4 across c and 0.00 along c). The first transition at that point whose mean Kane energy is 1 eV or more lies 1.49 eV higher.", "Some polarisation reaches 1 per μm at 5.35 eV, and at 5.50 eV all of them do, a spread of 0.15 eV. By axis, it is first reached at 5.35 eV across c and 5.50 eV along c.", "Up to 12 eV, the mean ε₂, smoothed by 0.1 eV, has peaks of 1.9 at 6.2 eV, 4.9 at 7.7 eV, 2.5 at 9.3 eV and 1.8 at 11.2 eV."]}, "run_times": {"this_property": ["HSE06 single point with band energies (9 atoms, 4×4×4 k-mesh, bands at 3 k-points): 26 s on 16 vCPUs (Intel Xeon).", "r²SCAN+rVV10 single point with independent-particle optics (9 atoms, 150 k-points, 66 bands, k·p interpolation between the k-points): 43 s on 4 vCPUs (Intel Xeon).", "r²SCAN+rVV10 single point with independent-particle optics (9 atoms, 150 k-points, 1 k-point for the optics, 19 empty bands): 33 s on 4 vCPUs (Intel Xeon).", "Together these used 12 vCPU-minutes."]}}